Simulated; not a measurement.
{"formula": "Ba12RhPd6", "space_group": "R-3", "property": "plasma frequency and Fermi velocity", "method": {"name": "r²SCAN", "program": "The DFT code and BoltzTraP2 26.3.1", "known_error": "In our tests on 28 metals, its plasma frequencies missed the measured ones by 13% in the median and were mostly too high, most of all in the magnets Fe and FeSn, at 1.7 and 2.6 times the measured."}, "notes": ["BoltzTraP2 interpolated the bands from 172 irreducible k-points. The sums over the Fermi surface are at 300 K, without spin–orbit coupling. The plasma frequency is Drude's, unscreened. All electrons are taken to have one mean free path λ, which isn't calculated. Correlations that make electrons heavier are left out."], "values": {"plasma_frequency_eV": 1.81, "rms_fermi_velocity_1e5_m_per_s": 2.64, "resistivity_times_mean_free_path_1e-16_ohm_m2": 42.0, "lowest_plasma_frequency_eV": 1.67, "highest_plasma_frequency_eV": 1.87, "resistivity_times_mean_free_path_along_best_axis_1e-16_ohm_m2": 39.7, "resistivity_times_mean_free_path_along_worst_axis_1e-16_ohm_m2": 47.3}, "structure": {"cell": {"a": 14.086, "c": 13.28}, "sites": [["Ba", "18f", 0.0231, 0.2157, 0.3937], ["Ba", "18f", 0.0367, 0.1978, 0.8816], ["Rh", "3a", 0, 0, 0], ["Pd", "18f", 0.0439, 0.264, 0.6463]], "relaxed_in": "r²SCAN", "starting_structure": "a calculated one from the Alexandria database"}, "ground_state": {"method": "r²SCAN", "program": "dft", "energy_above_hull_meV_per_atom": 40, "magnetic_order": "none"}, "notes_on_the_results": {"notes": ["The plasma frequency is 1.87 eV in the ab plane and 1.67 along c, with a root mean square of 1.81. On their own k-mesh, these sums have 0.72 states per eV and atom at the Fermi level.", "The resistivity times λ is 39.7 × 10⁻¹⁶ Ω m² in the ab plane and 47.3 along c, with a harmonic mean of 42.0."]}, "run_times": {"this_property": ["r²SCAN single point with band energies, 5 runs (19 atoms, 81 k-points): from 23 s (bands at 23 k-points) to 3.6 min (bands at 320 k-points) on 16 vCPUs (Intel Xeon), summing to 9.3 min.", "BoltzTraP2, band interpolation and Boltzmann transport, 3 runs (19 atoms, 8 bands): from 2 s (23 irreducible k-points) to 2 s (172 irreducible k-points) on 4 vCPUs (AMD EPYC), summing to 6 s.", "Together these used 2.5 vCPU-hours."]}}